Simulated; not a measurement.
{"material": "amorphous H₄₀Si₃₀N₂₀O₁₀ at 2.102 g/cm³", "nominal_atomic_percent": {"H": 40.0, "N": 20.0, "O": 10.0, "Si": 30.0}, "how_its_cells_were_made": "Learned potentials (NEPs) cooled 6 melts of about 140 atoms (starting temperature 3500 to 4000 K) at 7.7 to 33 K/ps, at the stated density. Of several coolings of each, the amorphous one of lowest energy was annealed by the learned potential PET-MAD. The amorphous ones were 6 from the NEP fitted to PBEsol. VASP, in r²SCAN+rVV10 without spin, then relaxed each glass's atoms at 0 K. Springs hindered gas molecules from forming while it was hot, and O from bonding to C or H. The density is an input. So fast a quench leaves far more dangling bonds than a real film has, and the composition may really crystallise or unmix.", "cell": "Number 6 of 6. One cell's values scatter about the glass's.", "atoms_in_the_cell": {"H": 56, "N": 28, "O": 14, "Si": 42}, "structure": {"method": "A learned potential's quench, last relaxed in r²SCAN+rVV10 by our DFT code.", "cubic_cell_side_angstrom": 11.353, "positions_angstrom": {"H": [[7.29, 3.91, 7.81], [9.4, 1.19, 10.48], [11.27, 1.52, 6.18], [6.09, 9.32, 4.53], [7.21, 9.8, 6.81], [1.02, 2.72, 10.87], [7.64, 2.85, 10.38], [9.92, 3.27, 8.85], [10.34, 4.59, 5.58], [5.45, 2.9, 9.81], [6.45, 0.32, 4.13], [6.36, 7.31, 4.36], [9.51, 3.09, 4.53], [7.32, 0.69, 9.46], [4.24, 0.71, 8.19], [7.02, 5.85, 1.65], [10.55, 3.33, 2.5], [9.59, 5.48, 7.83], [0.16, 8.96, 4.82], [1.69, 0.14, 7.56], [3.84, 7.3, 9.74], [0.62, 1.46, 1.45], [4.55, 4.6, 3.47], [5.88, 7.77, 1.13], [5.0, 10.03, 6.87], [5.33, 2.21, 0.48], [9.43, 8.95, 6.46], [2.22, 0.18, 2.62], [0.57, 5.88, 1.48], [9.25, 9.58, 4.28], [2.53, 5.85, 10.71], [9.92, 11.3, 8.79], [2.98, 1.28, 11.17], [9.57, 3.01, 0.3], [10.86, 7.14, 9.35], [3.96, 3.46, 4.82], [7.62, 7.44, 7.03], [8.5, 0.57, 3.32], [5.16, 0.44, 10.42], [1.48, 10.2, 0.98], [5.57, 9.99, 8.84], [9.89, 1.06, 1.34], [1.53, 11.17, 9.9], [3.25, 3.25, 2.88], [1.83, 4.67, 4.2], [8.36, 0.49, 5.31], [8.25, 7.43, 2.72], [10.52, 10.89, 5.84], [1.1, 3.93, 1.99], [1.9, 9.64, 3.66], [9.73, 6.87, 6.07], [0.63, 2.01, 8.62], [3.69, 6.76, 4.25], [5.62, 1.98, 2.75], [4.37, 1.0, 5.74], [8.86, 1.87, 7.25]], "N": [[7.32, 0.98, 0.8], [6.94, 9.84, 10.95], [11.04, 8.28, 1.52], [10.47, 6.37, 3.62], [1.11, 2.17, 3.9], [0.24, 9.41, 8.41], [0.67, 4.58, 8.15], [2.94, 3.15, 9.2], [8.72, 10.02, 1.67], [7.16, 2.88, 5.42], [2.12, 2.7, 6.56], [8.68, 8.97, 8.91], [4.25, 9.44, 11.16], [5.36, 5.12, 3.2], [1.6, 8.3, 10.58], [5.83, 5.37, 6.04], [5.83, 10.21, 2.05], [3.06, 9.5, 8.6], [10.52, 9.69, 10.91], [8.64, 7.63, 11.35], [10.98, 11.13, 3.22], [7.97, 5.24, 4.14], [5.13, 5.29, 8.76], [5.09, 5.53, 0.16], [4.89, 3.06, 7.2], [3.17, 5.22, 6.83], [9.21, 5.3, 1.44], [7.99, 2.94, 2.5]], "O": [[4.59, 7.61, 7.23], [1.74, 7.08, 8.16], [0.8, 6.21, 5.87], [3.06, 5.9, 1.86], [2.9, 9.17, 5.89], [10.12, 5.33, 10.28], [3.16, 3.71, 0.49], [7.53, 5.33, 10.46], [1.88, 0.16, 5.36], [4.11, 10.79, 4.13], [1.55, 7.42, 3.24], [6.42, 7.48, 9.71], [3.81, 8.41, 2.34], [6.55, 0.89, 7.1]], "Si": [[6.03, 5.93, 10.13], [2.69, 10.26, 4.7], [1.61, 10.47, 8.58], [6.43, 3.88, 6.61], [3.24, 8.59, 10.09], [7.83, 1.48, 6.25], [9.49, 0.08, 2.36], [5.44, 10.36, 10.25], [8.89, 5.91, 11.22], [9.36, 3.56, 1.65], [1.22, 1.64, 5.51], [6.4, 2.41, 1.56], [6.35, 5.84, 4.41], [10.38, 4.68, 8.79], [1.53, 3.07, 8.17], [4.56, 3.63, 8.9], [8.15, 3.49, 4.11], [3.1, 7.09, 2.96], [0.63, 9.18, 0.34], [3.91, 9.09, 7.16], [3.47, 3.66, 6.18], [2.51, 2.63, 10.83], [10.6, 10.11, 4.59], [1.56, 5.77, 7.23], [8.89, 6.12, 2.95], [7.94, 1.42, 10.59], [8.2, 8.79, 7.25], [0.22, 6.93, 2.44], [4.97, 8.91, 1.31], [4.69, 6.01, 7.22], [0.91, 0.84, 2.77], [10.13, 9.91, 9.24], [3.42, 5.31, 0.39], [9.6, 8.85, 0.79], [10.63, 6.01, 5.29], [5.99, 4.8, 1.57], [0.72, 7.91, 9.12], [7.65, 8.46, 10.2], [7.21, 10.65, 1.1], [5.66, 10.49, 3.74], [4.98, 1.25, 7.05], [1.85, 3.57, 3.2]]}}, "density": {"method": "It's an input.", "g_per_cm3": 2.1}, "pressure": {"method": "The static pressure at that density, in r²SCAN+rVV10 by our DFT code.", "known_error": "It was within 1.5 GPa of VASP's in 19 films. It depends on the quench, and isn't a prediction of a deposited film's stress.", "gpa": 1.7}, "thermal_conductivity": {"method": "Calculated by the harmonic theory of Allen and Feldman, in r²SCAN+rVV10 without spin, by our plane-wave PAW DFT code. That relaxed the cell's atoms again at its volume, to 0.003 eV/Å, and found its force constants by perturbation theory, at 500 eV and the k-point (¼, ¼, ¼). They were interpolated to 4×4×4 wavevectors, with the long-ranged forces of the Born charges. A mode's diffusivity sums its couplings to the others by the heat flux, and we gave that sum's delta function a Gaussian's standard deviation of 1.8 meV, which is four spacings of the lower half of the modes. The modes have Bose–Einstein statistics, and the structure is frozen at every temperature. Anharmonicity, the long free paths of sound waves, any electrons' heat and a film's interfaces are left out.", "known_error": "It failed its check, and can read far too low. For 17 films of silicon nitride, silicon and carbon at room temperature, it gave a median 0.7 of the measured value, and 0.4 to 1.0 for eight in ten. It told them apart no better than one constant does. Hydrogenated silicon came out at a third of the measured value, and a bulk diamond-like carbon at under a tenth. Three carbon films read 0.8 to 1.5 at room temperature, and 0.4 to 0.9 at 100 K.", "at_300_k_w_per_m_k": 0.634, "along_x_y_and_z_at_300_k_w_per_m_k": [0.715, 0.516, 0.671], "by_temperature_w_per_m_k": {"100 K": 0.316, "150 K": 0.432, "200 K": 0.515, "250 K": 0.58, "300 K": 0.634, "400 K": 0.713, "500 K": 0.766, "600 K": 0.801}}, "dielectric_response": {"method": "Perturbation theory in r²SCAN+rVV10 by our DFT code, on a shifted 2×2×2 mesh, with the ions' part from the harmonic modes at Γ. One soft mode can dominate that part in a cell.", "known_error": "These weren't checked against measurements, and defect levels in a quenched cell's gap can inflate them. In 16 cells the electronic constant was a median 7% above that of a method in VASP, and the static one 11%.", "electronic_dielectric_constant": 3.26, "static_dielectric_constant": 5.38, "mean_born_charges_e": {"H": -0.39, "N": -2.26, "O": -1.93, "Si": 2.67}}, "run_times": ["r²SCAN+rVV10 relaxation, perturbation theory with a field and Allen–Feldman sums in our DFT code (140 atoms): 1,494 s on 16 vCPUs (AMD EPYC)."]}